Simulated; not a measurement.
{"formula": "Sr5SeS4", "space_group": "C2/m", "property": "lattice thermal conductivity", "of": {"temperature_K": 600}, "method": {"name": "the phonons' Boltzmann equation with three-phonon, four-phonon and isotope scattering, and wave-like tunnelling between branches, on forces from r²SCAN+rVV10", "program": "The DFT code, phono3py 4.13 and FourPhonon 1.3, with our own scripts for the force constants", "known_error": "In our test of r²SCAN near 300 K on 44 crystals that are bonded in three dimensions, it lay typically 13% above single crystals' measured values and 50% above polycrystals', and one in ten was off by a factor of 2."}, "notes": ["Se and S are ordered here on sites with like surroundings, over which a real sample may mix them at random. The conductivity is the ordered model's. Scattering by disorder is left out, so the disordered alloy's may be several times lower, above all where it mixes unlike masses.", "The conductivity is a mean over directions, for the perfect lattice as it is at 0 K, whether or not that survives to this temperature.", "The force constants were fitted to the forces in 142 randomly displaced supercells, with Born charges found by perturbation theory with r²SCAN.", "The strongest bonds set the cubic forces' share, which says little of a loosely held atom.", "The carriers' medians are weighted by the heat that each mode carries, and that of the free path needn't be the product of the other two. These medians follow whichever modes still carry the heat, so more scattering can raise them.", "Branches are counted from the lowest at each wavevector.", "The phonons' mesh has 1,050 wavevectors, and a listed mode's share of the heat is that of all its equivalent wavevectors together. The modes nearest Γ also stand for the longer waves that the mesh misses, so their shares, and those of the lowest frequencies, depend on the mesh.", "Tunnelling between branches is in the conductivity, and is left out of the shares of the heat and of the medians.", "An element's sites are numbered in the order in which the structure lists them.", "Wavevectors q are in the reciprocal axes of the conventional cell.", "The remaining notes are on the crystal's structure and ground state.", "The gap in r²SCAN+rVV10 is typically 20 to 30% too narrow, by our tests."], "structure": {"cell": {"a": 14.216, "b": 4.285, "c": 10.502, "beta": 119.5}, "sites": [["Sr", "2a", 0, 0, 0], ["Sr", "4i", 0.2019, 0, 0.8045], ["Sr", "4i", 0.3969, 0, 0.6034], ["Se", "2c", 0, 0, 0.5], ["S", "4i", 0.2007, 0, 0.2981], ["S", "4i", 0.4008, 0, 0.0996]], "relaxed_in": "r²SCAN+rVV10", "starting_structure": "a calculated one from the Alexandria database"}, "values": {"conductivity_W_per_m_K": 3.7, "conductivity_by_axis_W_per_m_K": {"a": 3.6, "b": 4.2, "c": 3.7}, "principal_conductivities_W_per_m_K": [3.1, 3.8, 4.2], "isotopically_pure_conductivity_W_per_m_K": 3.7, "conductivity_in_100_nm_grains_W_per_m_K": 2.6, "conductivity_by_axis_within_one_100_nm_grain_W_per_m_K": {"a": 2.5, "b": 2.9, "c": 2.5}, "frequency_below_which_heat_is_carried_in_100_nm_grains_cm-1": {"50%": 72, "90%": 132}, "percent_of_heat_by_the_lowest_three_branches_in_100_nm_grains": 61, "lattice_thermal_diffusivity_mm2_per_s": 2.5, "isochoric_heat_capacity_MJ_per_m3_K": 1.47, "heat_carriers": {"median_free_path_nm": 23, "median_speed_km_per_s": 2.5, "median_lifetime_ps": 8.8, "percent_of_heat_capacity_that_carries_half_the_heat": 1.7}, "frequency_below_which_heat_is_carried_cm-1": {"50%": 57, "90%": 123}, "percent_of_heat_by_frequency_cm-1": {"0 to 20": 14, "20 to 40": 21, "40 to 60": 18, "60 to 80": 19, "80 to 100": 12, "100 to 120": 6, "120 to 140": 6, "over 140": 5}, "percent_of_heat_by_branch": {"1": 37, "2": 18, "3": 16, "4": 5, "5": 4, "6": 2, "7 to 30": 17}, "modes_that_carry_the_most_heat": [{"branch": 1, "at": "q = (0, 1/15, 0)", "equivalent_wavevectors": 2, "frequency_cm-1": 13, "speed_km_per_s": 2.6, "lifetime_ps": 300, "percent_of_heat": 3.3}, {"branch": 2, "at": "q = (1/5, 1/15, −1/7)", "equivalent_wavevectors": 4, "frequency_cm-1": 19, "speed_km_per_s": 2.5, "lifetime_ps": 190, "percent_of_heat": 3.1}, {"branch": 1, "at": "q = (1/5, 1/15, −1/7)", "equivalent_wavevectors": 4, "frequency_cm-1": 19, "speed_km_per_s": 2.5, "lifetime_ps": 180, "percent_of_heat": 3.0}, {"branch": 1, "at": "q = (1/5, 0, −1/7)", "equivalent_wavevectors": 2, "frequency_cm-1": 14, "speed_km_per_s": 2.6, "lifetime_ps": 230, "percent_of_heat": 2.4}, {"branch": 3, "at": "q = (0, 1/15, 0)", "equivalent_wavevectors": 2, "frequency_cm-1": 26, "speed_km_per_s": 4.9, "lifetime_ps": 30, "percent_of_heat": 1.2}, {"branch": 1, "at": "q = (1/5, 2/15, −1/7)", "equivalent_wavevectors": 4, "frequency_cm-1": 30, "speed_km_per_s": 2.4, "lifetime_ps": 91, "percent_of_heat": 1.1}, {"branch": 3, "at": "q = (1/5, 0, −1/7)", "equivalent_wavevectors": 2, "frequency_cm-1": 27, "speed_km_per_s": 4.9, "lifetime_ps": 30, "percent_of_heat": 1.1}, {"branch": 1, "at": "q = (1/5, 1/15, 0)", "equivalent_wavevectors": 4, "frequency_cm-1": 20, "speed_km_per_s": 2.9, "lifetime_ps": 43, "percent_of_heat": 1.0}], "heat_capacity_weighted_anharmonic_linewidth_percent_of_frequency": 2.6, "that_linewidth_without_four_phonon_scattering_percent": 1.5, "cubic_forces_at_classical_thermal_displacements_percent_of_harmonic": 24, "four_phonon_percent_of_heat_carrying_phonons_scattering": 12, "tunnelling_percent_of_conductivity": 7}, "ground_state": {"method": "r²SCAN+rVV10", "program": "dft", "energy_above_hull_meV_per_atom": 5, "magnetic_order": "none"}, "notes_on_the_results": {"notes": ["The direction of the lowest principal value lies 23° from the normal to b and c.", "The conductivity would be 16% higher without four-phonon scattering, and 1% lower in the relaxation-time approximation.", "Our own correction for the longest sound waves, which phono3py's mesh samples poorly, gives 9% of the conductivity.", "The grains' walls are taken to scatter every phonon. The conductivity in grains includes 0.25 W/(m K) of tunnelling, which was calculated again with the walls' scattering added to the modes' widths. The values by axis within one grain include tunnelling.", "Tunnelling isn't calculated again for the mean values without four-phonon scattering and with one isotope of each element, but is held at 0.25 W/(m K).", "By the fitted force constants, the lowest optical mode at Γ is 80 cm⁻¹, moving the atoms mostly along b, with 70% of its kinetic energy on Sr (30% on Sr3 and 25% on Sr1) and 22% on Se; and the lowest mode of the waves that double the cell, at q = (0, 0, 1/2), is 47 cm⁻¹, moving the atoms mostly along b, with 64% of its kinetic energy on Sr (48% on Sr3 and 16% on Sr2), 24% on Se and 12% on S (10% on S1). A mode can be low because its atoms are heavy, so these shares needn't show which atom is held most loosely.", "A separate calculation of its harmonic spectrum, by frozen waves, found no imaginary mode at its own wavevectors."]}, "run_times": {"this_property": ["Drawing of randomly displaced supercells: 1 s on 4 vCPUs (AMD EPYC).", "r²SCAN+rVV10 single point, 146 runs: from 6 s (50 atoms, 4 k-points) to 24 s (50 atoms, 18 k-points) on 16 vCPUs, summing to 28 min.", "r²SCAN DFPT permittivity and Born charges with their ground state (10 atoms, 36 k-points, further k-points of its own for the field's response): 18 s on 16 vCPUs (AMD EPYC).", "phono3py and FourPhonon, phonon Boltzmann transport with three-phonon scattering and randomly sampled four-phonon processes, after a fit of force constants to given forces (10 atoms, 1,050 three-phonon q-points): 6.3 min on 16 vCPUs (Intel Xeon).", "Together these used 9.2 vCPU-hours."]}}